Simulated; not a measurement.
{"formula": "Pd9Sn2Sb", "space_group": "P4/mmm", "property": "plasma frequency and Fermi velocity", "method": {"name": "r²SCAN", "program": "The DFT code and BoltzTraP2 26.3.1", "known_error": "In our tests on 28 metals, its plasma frequencies missed the measured ones by 13% in the median and were mostly too high, most of all in the magnets Fe and FeSn, at 1.7 and 2.6 times the measured."}, "notes": ["BoltzTraP2 interpolated the bands from 693 irreducible k-points. The sums over the Fermi surface are at 300 K, without spin–orbit coupling. The plasma frequency is Drude's, unscreened. All electrons are taken to have one mean free path λ, which isn't calculated. Correlations that make electrons heavier are left out."], "structure": {"cell": {"a": 4.009, "c": 12.008}, "sites": [["Pd", "1a", 0, 0, 0], ["Pd", "2e", 0, 0.5, 0.5], ["Pd", "2g", 0, 0, 0.3327], ["Pd", "4i", 0, 0.5, 0.1667], ["Sn", "2h", 0.5, 0.5, 0.3351], ["Sb", "1c", 0.5, 0.5, 0]], "relaxed_in": "r²SCAN", "starting_structure": "a calculated one from the Alexandria database"}, "values": {"plasma_frequency_eV": 2.98, "rms_fermi_velocity_1e5_m_per_s": 4.26, "resistivity_times_mean_free_path_1e-16_ohm_m2": 25.1, "lowest_plasma_frequency_eV": 2.58, "highest_plasma_frequency_eV": 3.16, "resistivity_times_mean_free_path_along_best_axis_1e-16_ohm_m2": 22.5, "resistivity_times_mean_free_path_along_worst_axis_1e-16_ohm_m2": 32.7}, "ground_state": {"method": "r²SCAN", "program": "dft", "energy_above_hull_meV_per_atom": 17, "magnetic_order": "none"}, "notes_on_the_results": {"notes": ["The plasma frequency is 3.16 eV in the ab plane and 2.58 along c, with a root mean square of 2.98. On their own k-mesh, these sums have 0.30 states per eV and atom at the Fermi level.", "The resistivity times λ is 22.5 × 10⁻¹⁶ Ω m² in the ab plane and 32.7 along c, with a harmonic mean of 25.1."]}, "run_times": {"this_property": ["r²SCAN single point with band energies (12 atoms, 256 k-points, bands at 50 k-points): 25 s on 4 vCPUs (AMD EPYC).", "r²SCAN single point with band energies, 6 runs (12 atoms, 256 k-points): from 14 s (bands at 115 k-points) to 33 s (bands at 693 k-points) on 16 vCPUs (AMD EPYC), summing to 2.5 min.", "BoltzTraP2, band interpolation and Boltzmann transport, 4 runs (12 atoms, 8 bands): from 4 s (50 irreducible k-points) to 7 s (693 irreducible k-points) on 4 vCPUs (AMD EPYC), summing to 20 s.", "Together these used 43 vCPU-minutes."]}}